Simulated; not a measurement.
{"formula": "Ca2MnPd7P3", "space_group": "I-4m2", "property": "magnetic moments under pressure", "method": {"name": "r²SCAN, from cells of slightly less and more volume with the shape and atoms relaxed, at 0 K", "program": "dft", "known_error": "In our tests of r²SCAN on three strongly magnetic metals, the net moment's fall with pressure was within 12% of the measured one in two of them, but three times too small in YFe₂, and in 29 crystals whose d ln m/d ln V was 1 or more, another meta-GGA found no magnetic order in half, and typically differed by a factor of two in the rest."}, "notes": ["The remaining notes are on the crystal's structure and ground state.", "r²SCAN can give a metal moments that are too large, or that the real one lacks, and can choose the wrong order."], "caution": "The crystal's structure or ground state is in some doubt; see the notes after the results.", "structure": {"cell": {"a": 4.084, "c": 26.231}, "sites": [["Ca", "4e", 0, 0, 0.1642], ["Mn", "2a", 0, 0, 0], ["Pd", "2b", 0, 0, 0.5], ["Pd", "4e", 0, 0, 0.2907], ["Pd", "4f", 0, 0.5, 0.0717], ["Pd", "4f", 0, 0.5, 0.5727], ["P", "2c", 0, 0.5, 0.25], ["P", "4e", 0, 0, 0.3793]], "relaxed_in": "r²SCAN", "starting_structure": "a calculated one, made by putting other elements into a structure from the Materials Project or the Crystallography Open Database and relaxing it with the learned potential PET-OMat"}, "values": {"log_moment_slope_with_log_volume": 0.09, "hydrostatic_bulk_modulus_GPa": 128}, "ground_state": {"method": "r²SCAN", "program": "dft", "energy_above_hull_meV_per_atom": 0, "magnetic_order": "antiferromagnetic", "kind_of_order_is_decided_in_this_method": false}, "notes_on_the_results": {"notes": ["With 2% less and more volume (steps of 0.02 in ln V), and the shape and atoms relaxed, in the same magnetic order, the pressure changes by +2.69 and −2.43 GPa, which is a bulk modulus of 128 GPa. Each 1% of volume changes a by 0.37% and c by 0.26%.", "The integral of the spin density's size, which is 0.40 μB per atom, changes by −0.19% when squeezed and by +0.17% when stretched, so d ln m/d ln V is 0.09.", "The remaining notes are on the crystal's structure and ground state.", "The magnetic order is undecided, since the lowest states are too close to rank with confidence."]}, "run_times": {"this_property": ["r²SCAN relaxation in a fixed cell, 5 runs (26 atoms, 196 k-points, spin-polarised): from 31 s (1 step) to 2.7 min (3 steps) on 16 vCPUs, summing to 7.8 min."]}}